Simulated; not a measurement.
{"material": "amorphous As₂₂Se₆₁Te₁₇", "nominal_atomic_percent": {"As": 22.0, "Se": 61.0, "Te": 17.0}, "how_its_cells_were_made": "A learned potential (a NEP) cooled 6 melts of about 100 atoms (starting temperature 1200 K) at 0.7 K/ps, under 0.3 GPa, and another, PET-MAD, annealed them. VASP, in r²SCAN+rVV10 without spin, then relaxed each glass's atoms and volume at 0 K. The melts were cooled under a load, which was chosen to bring six trial glasses near their measured densities. So fast a quench leaves more disorder than a real glass has, and the composition may really crystallise or unmix.", "cell": "Number 4 of 6. One cell's values scatter about the glass's.", "atoms_in_the_cell": {"As": 22, "Se": 61, "Te": 17}, "structure": {"method": "A learned potential's quench, last relaxed in r²SCAN+rVV10 by our DFT code.", "cubic_cell_side_angstrom": 14.524, "positions_angstrom": {"As": [[1.87, 6.89, 6.42], [1.59, 1.28, 1.56], [9.78, 6.84, 7.2], [7.31, 4.83, 14.11], [12.63, 13.21, 8.49], [9.59, 7.56, 13.01], [11.6, 14.24, 1.79], [4.56, 5.32, 8.35], [11.89, 6.23, 10.18], [4.08, 2.0, 4.91], [4.38, 13.48, 7.07], [6.18, 14.36, 12.85], [12.63, 0.89, 5.92], [4.86, 3.2, 11.84], [3.96, 10.8, 0.57], [5.42, 5.22, 4.9], [13.96, 4.17, 12.16], [6.82, 10.01, 8.13], [10.93, 4.07, 13.49], [2.72, 11.58, 10.14], [1.45, 8.08, 1.62], [3.45, 6.92, 9.89]], "Se": [[3.69, 7.33, 2.13], [0.37, 10.96, 9.81], [9.08, 2.37, 1.76], [8.85, 9.41, 9.27], [5.9, 3.19, 6.06], [4.59, 8.43, 0.27], [8.21, 13.58, 3.2], [8.86, 4.38, 12.31], [13.53, 10.0, 4.42], [0.9, 0.93, 3.81], [11.33, 11.32, 7.62], [13.92, 1.87, 0.68], [5.91, 2.12, 13.69], [10.1, 9.58, 14.25], [2.4, 12.17, 6.35], [1.15, 6.83, 14.11], [4.34, 0.04, 11.17], [5.43, 13.8, 0.55], [8.76, 12.51, 12.54], [14.24, 5.52, 10.18], [11.63, 6.44, 13.73], [8.91, 4.88, 6.03], [11.23, 0.55, 7.88], [7.69, 5.63, 4.17], [10.5, 7.96, 3.19], [0.04, 13.17, 3.64], [10.55, 10.97, 12.39], [3.19, 10.9, 2.8], [2.45, 13.33, 11.8], [10.25, 1.02, 0.21], [9.99, 12.43, 2.18], [6.06, 11.85, 9.64], [1.02, 2.39, 11.71], [5.52, 5.41, 12.58], [10.15, 4.46, 2.03], [13.55, 3.06, 6.36], [2.47, 4.74, 7.33], [8.43, 7.11, 9.22], [13.85, 11.81, 11.73], [12.35, 8.51, 9.67], [1.13, 10.57, 13.47], [0.33, 12.49, 1.48], [14.04, 6.35, 6.72], [5.23, 8.42, 10.37], [8.05, 7.04, 0.24], [5.2, 14.38, 4.97], [5.46, 6.84, 6.73], [2.12, 8.32, 8.4], [0.35, 6.76, 3.33], [11.9, 13.19, 10.71], [7.96, 1.15, 10.45], [6.4, 2.85, 9.9], [10.74, 1.47, 4.5], [3.39, 0.95, 7.95], [6.25, 11.59, 0.78], [6.54, 8.63, 3.96], [11.87, 3.21, 11.43], [7.5, 11.58, 6.41], [4.74, 2.44, 2.64], [11.29, 5.18, 8.05], [12.73, 12.83, 0.16]], "Te": [[8.95, 9.62, 4.57], [2.46, 3.68, 2.24], [5.42, 10.94, 4.24], [12.11, 4.17, 3.68], [7.66, 13.84, 8.71], [0.97, 14.51, 8.17], [3.32, 9.65, 11.87], [11.54, 11.73, 5.11], [3.74, 9.99, 6.42], [14.43, 2.43, 8.77], [14.1, 8.57, 13.1], [14.16, 0.57, 13.03], [12.27, 9.43, 2.2], [14.05, 4.89, 1.77], [6.58, 11.26, 12.23], [12.99, 8.66, 7.08], [9.3, 14.02, 5.53]]}}, "density": {"method": "The volume that VASP's r²SCAN+rVV10 gave after the learned potential's quench.", "known_error": "It was about 4% under the measured density in 32 chalcogenide glasses and films.", "g_per_cm3": 4.68}, "thermal_conductivity": {"method": "Calculated by the harmonic theory of Allen and Feldman, in r²SCAN+rVV10 without spin, by our plane-wave PAW DFT code. That relaxed the cell's atoms again at its volume, to 0.003 eV/Å, and found its force constants by perturbation theory, at 300 eV and Γ. They were interpolated to 4×4×4 wavevectors, with the long-ranged forces of the Born charges. A mode's diffusivity sums its couplings to the others by the heat flux, and we gave that sum's delta function a Gaussian's standard deviation of 0.34 meV, which is four spacings of the lower half of the modes. The modes have Bose–Einstein statistics, and the structure is frozen at every temperature. Anharmonicity, the long free paths of sound waves, any electrons' heat and a film's interfaces are left out.", "known_error": "It usually reads low, and it failed its check on changes. For about 35 chalcogenide glasses and films at room temperature, it gave a median of about 0.75 of the measured value, and 0.6 to 1.15 for eight in ten. Most bulk selenides read about 0.7, as did Ge₂Sb₂Te₅, the best-measured film, while one laboratory's films and two Te-rich glasses mostly read high. It followed the changes among bulk Ge–Ga–Se glasses, but among like tellurides it did worse than assuming none. Other temperatures are unchecked, and many such glasses soften or crystallise below 600 K.", "at_300_k_w_per_m_k": 0.142, "along_x_y_and_z_at_300_k_w_per_m_k": [0.136, 0.155, 0.133], "by_temperature_w_per_m_k": {"100 K": 0.13, "150 K": 0.137, "200 K": 0.14, "250 K": 0.141, "300 K": 0.142, "400 K": 0.142, "500 K": 0.143, "600 K": 0.143}}, "dielectric_response": {"method": "Perturbation theory in r²SCAN+rVV10 by our DFT code, on one shifted k-point, with the ions' part from the harmonic modes at Γ. One soft mode can dominate that part in a cell.", "known_error": "These weren't checked against measurements, and defect levels in a quenched cell's gap can inflate them. In 99 chalcogenide cells the electronic constant was a median 6% above that of a method in VASP, and the static one 9%. In this cell, the program warned that the k-points may be too few for this response.", "electronic_dielectric_constant": 10.2, "static_dielectric_constant": 17.4, "mean_born_charges_e": {"As": 1.69, "Se": -1.0, "Te": 1.39}}, "run_times": ["r²SCAN+rVV10 relaxation, perturbation theory with a field and Allen–Feldman sums in our DFT code (100 atoms): 1,272 s on 16 vCPUs (AMD EPYC)."]}